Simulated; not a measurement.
{"formula": "TiO2", "space_group": "C2/m", "property": "point defect", "of": {"defect": "interstitial H"}, "method": {"name": "r²SCAN supercell at one k-point, searched from several starting structures in PBEsol, corrected for its size, and set against HSE06's band edges", "program": "VASP 6.6.1, with our DFT code for the band edges and the permittivity, and pydefect 0.10.1 for the correction", "known_error": "This sort of defect wasn't checked systematically, but donors' levels deeper than 0.1 eV were 0.4 eV from measured ones on average, and anion vacancies' 0.6 eV; formation energies were 0.5 eV off for Schottky and Frenkel pairs, nearly all in halides, and a like calculation of neutral oxygen vacancies was 0.8 eV off."}, "notes": ["Charges from +1 to −1 were calculated, in a supercell of 96 atoms whose images lie 9.9 Å apart. There, at one mean-value k-point, away from Γ, VASP relaxed ten defect structures with PBEsol, and then, with r²SCAN, the best at each charge that the defect held. A relaxation stops, often at its first step in the second functional, once it is predicted to gain under 4 meV more in the first or 8 meV in the second, and that gain is counted. One that runs out of steps may have up to 50 meV left. The size correction (after Kumagai and Oba) uses a static permittivity of 26 to 32 by axis.", "Only its likeliest places were calculated, so a lower one may have been missed. Only the nearest neighbours are listed, so longer bonds may be left out. In such a compound of Ti, HSE06's gap may be too wide as well as too narrow, and the levels' depths err with it. The edges' error also passes into the formation energies of charged states, and of those with a shallow or localised carrier.", "The remaining notes are on the crystal's structure and ground state.", "In a wide-gap oxide of Ti, V, Nb, Ta, Mo or W, the gap in r²SCAN is typically 0 to 15% below the measured edge of absorption, by our tests."], "caution": "Some of these results are doubtful; see the notes after them.", "values": {"host_band_gap_eV": 4.38, "stable_charges": [1, 0], "further_charges_may_be_stable": true, "transition_levels": [{"charges": "+1/0", "above_valence_band_eV": 4.0, "below_conduction_band_eV": 0.38, "kind": "electron localised at the defect"}], "formation_energy_with_fermi_level_at_valence_band_top_eV": {"+1": -2.63, "0": 1.37, "-1": 6.24}, "formation_energy_with_fermi_level_in_mid_gap_eV": -0.44, "growth_for_these_energies": {"favours_the_defect": "most", "chemical_potentials_from_elements_at_0_K_eV": {"H": -0.71}, "in_equilibrium_with": ["H₂ gas at 1000 K and 1 bar"]}, "unpaired_electrons": {"+1": 0, "0": 1}, "capture_of_a_carrier": {"charge_before": 0, "captures": "hole", "zero_phonon_line_eV": 4.0, "relaxation_energy_eV": 0.58, "mean_phonon_energy_meV": 93, "huang_rhys_factor": 6.2, "classical_barrier_to_nonradiative_capture_eV": 5.07, "emission_peak_if_radiative_eV": 3.42, "emission_width_at_300_K_eV": 0.56}}, "structure": {"cell": {"a": 12.187, "b": 3.733, "c": 6.561, "beta": 107.01}, "sites": [["Ti", "4i", 0.1007, 0, 0.2097], ["Ti", "4i", 0.1944, 0, 0.7827], ["O", "4i", 0.0583, 0, 0.8705], ["O", "4i", 0.133, 0, 0.5036], ["O", "4i", 0.264, 0, 0.1531], ["O", "4i", 0.3615, 0, 0.7942]], "relaxed_in": "r²SCAN", "starting_structure": "a calculated one from the Materials Project"}, "ground_state": {"method": "r²SCAN", "program": "our DFT code", "energy_above_hull_meV_per_atom": 0, "magnetic_order": "none"}, "notes_on_the_results": {"notes": ["Aligned by the mean electrostatic potential, HSE06's valence-band top lies 0.63 eV below r²SCAN's, and its conduction-band bottom 0.57 eV above r²SCAN's, whose gap is 3.18 eV with the supercell's settings. Unless it is said below, a deep level stays put while those edges move, so its depth changes by that edge's shift.", "At the level (+1/0) the electron is localised on a single Ti (one with 6 O neighbours). Its energy is taken from the orbital that it fills, in the distorted cell with that orbital empty, since r²SCAN would spread it out, and moves with the conduction-band bottom from r²SCAN to HSE06. It isn't known whether the defect can turn negative, since no starting structure put a second electron into the first one's distortion.", "At a charge of +1, it has 1 O at 1.01 Å. At a charge of 0 the defect has the localised electron. 70% of its orbital is on one Ti. The Ti's 6 bonds to O, of 1.91 to 2.14 Å, lengthen by 0.04 Å.", "At a charge of −1 it or the atoms near it can rearrange, but the best such structure that was found misses being stable by 0.48 eV where it comes nearest: it has 2 Ti at 1.78 Å and 4 O at 2.07 to 2.12 Å.", "At a charge of 0 the defect can capture a hole from the valence-band top, which frees 4.00 eV. The atoms then move, by 0.8 amu^½ Å in mass-weighted distance, and give 0.58 eV to phonons, so the emission peaks at 3.42 eV. Of that relaxation, 0.25 eV is the correction for the cell's size, mostly for the ions' polarisation beyond it. The motion and its forces are only those within the cell. By the forces that set off that motion, the phonons' mean energy is 93 meV, and so the Huang–Rhys factor is 6.2. That makes the band 0.55 eV wide at half its height in the cold, and 0.56 eV at 300 K. The two states' parabolas cross 5.1 eV up, which is the classical barrier to capture without light. Any error in HSE06's gap passes into these energies. Stiff modes rule the phonons' mean energy, so the Huang–Rhys factor is a lower bound. The hole is taken from its band's edge, though by this method it first traps itself in this crystal, by 0.63 eV, which would lower the zero-phonon line by as much. In our tests in GaN, this method's emission peaks were 0.15 to 0.9 eV too low.", "H₂ is taken as no richer than at 1000 K and 1 bar, and all else is at 0 K. Steam and hydrogen's other gaseous compounds are counted only as solids at 0 K, so in a crystal that hydrogen reduces easily the true formation energy is higher. With the Fermi level less than 2.63 eV above the valence-band top its energy is below zero, so it would form until it had pushed the Fermi level back.", "Another form of this crystal is 2 meV per atom lower, so this one may be unstable to a distortion that this supercell can't hold."]}, "run_times": {"this_property": ["Our DFT code, r²SCAN single point (12 atoms, 72 k-points): 7 s on 4 vCPUs (AMD EPYC).", "Our DFT code, HSE06 single point with band energies (12 atoms, 36 k-points, bands at 6 k-points): 52 s on 16 vCPUs (AMD EPYC).", "Our DFT code, r²SCAN single point with band energies (12 atoms, 135 k-points, bands at 4 k-points): 7 s on 4 vCPUs (AMD EPYC).", "Our DFT code, r²SCAN DFPT Γ-point phonons, permittivity and Born charges with their ground state (12 atoms, 72 k-points, further k-points of its own for the field's response): 17 s on 16 vCPUs (AMD EPYC).", "pydefect, finite-size charge corrections, 17 runs: 2 to 4 s each on 4 vCPUs (Intel Xeon), summing to 39 s.", "Its runs, timed or not, include those on the perfect crystal, and any on an element, but not those behind its hull of competing phases."]}}